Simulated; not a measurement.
{"formula": "Ba3P3O10Br", "space_group": "P2_12_12_1", "property": "spin–orbit splittings at the band edges", "method": {"name": "r²SCAN with spin–orbit coupling", "program": "dft", "known_error": "In our tests on 11 semiconductors with no atom heavier than tellurium, r²SCAN's split-off energies were typically 5% under the measured ones (in Carrier and Wei, arXiv:cond-mat/0403409), while its gaps are usually too narrow, and its spin splittings have had only one test against measurement (Sakano et al., arXiv:1205.3005)."}, "notes": ["The bands, and so the gap, were made self-consistent with spin–orbit coupling, with no atom moved.", "Coordinates of k are in the reciprocal axes of the conventional cell.", "The remaining notes are on the crystal's structure and ground state.", "The gap in r²SCAN is typically 20 to 30% too narrow, by our tests."], "structure": {"cell": {"a": 7.25, "b": 11.336, "c": 13.963}, "sites": [["Ba", "4a", 0.1211, 0.0053, 0.181], ["Ba", "4a", 0.1174, 0.739, 0.9109], ["Ba", "4a", 0.1415, 0.2573, 0.8858], ["P", "4a", 0.0825, 0.5074, 0.7477], ["P", "4a", 0.1137, 0.9743, 0.4769], ["P", "4a", 0.1814, 0.5153, 0.5371], ["O", "4a", 0.0243, 0.8931, 0.7648], ["O", "4a", 0.0433, 0.1126, 0.7334], ["O", "4a", 0.0745, 0.6113, 0.4879], ["O", "4a", 0.1106, 0.4652, 0.0093], ["O", "4a", 0.1254, 0.3909, 0.5154], ["O", "4a", 0.1585, 0.9512, 0.3734], ["O", "4a", 0.1747, 0.8744, 0.5429], ["O", "4a", 0.1675, 0.0952, 0.5148], ["O", "4a", 0.1854, 0.5415, 0.6478], ["O", "4a", 0.2377, 0.4989, 0.8196], ["Br", "4a", 0.0354, 0.7275, 0.1943]], "relaxed_in": "r²SCAN", "starting_structure": "a measured one from the Crystallography Open Database"}, "values": {"r²SCAN_gap_without_the_coupling_eV": 5.91, "r²SCAN_gap_with_the_coupling_eV": 5.85, "valence_top_at": "near k = (0.42, 0, 0)", "conduction_bottom_at": "Γ", "valence_spin_splitting_meV": 8, "valence_spin_splitting_coefficient_α_eV_Å": 0.05, "conduction_spin_splitting_meV": 0, "conduction_spin_splitting_coefficient_α_eV_Å": "under 0.05"}, "ground_state": {"method": "r²SCAN", "program": "dft", "energy_above_hull_meV_per_atom": 0, "magnetic_order": "none"}, "notes_on_the_results": {"notes": ["Without the coupling, neither edge is a threefold level that lies clear of the other bands, so no split-off energy is given.", "Spins at the valence edge: the band's two branches lie 7.6 meV apart. The edge lies 0.072 Å⁻¹ from the zone-boundary point k = (0.5, 0, 0), where time reversal makes them meet, and 2.3 meV higher than the band there. Near that point they part by 2αk, with a linear coefficient α of 0.05 eV Å along [1 0 0] and next to nothing across it. The spins keep mostly to one axis, along [1 0 0]. Their component along it makes up 100% of their squared length, with each direction of k weighted by its splitting squared. Rashba's pattern makes up 0% of the spins' squared length, with the same weights.", "Spins at the conduction edge: the band's two branches lie within 1 meV of each other. Near Γ they have no splitting that is linear in k, or one with a coefficient under 0.05 eV Å."]}, "run_times": {"this_property": ["r²SCAN+SOC single point with band energies (68 atoms, 8 k-points, with a search for the band edges over many further k-points): 12 min on 16 vCPUs (AMD EPYC)."]}}